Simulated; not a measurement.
{"material": "amorphous SiO₂/largely crystalline HfO₂ with an oxide layer of Sc, at 3.6×10¹⁴ cations/cm²", "family": "thinner and thicker dipole layers between amorphous silica and largely crystalline hafnia", "design": {"dopant": "Sc", "codopant": null, "share": 50, "cations": 4}, "added_cations_1e14_per_cm2": {"Sc": 3.63}, "method": "Learned potentials made this structure. NEP89 quenched the two films, and PET-MAD relaxed them, and then, with every mass set to 25 u, melted the middle of the stack at 5000 K, held it at 3200 K for 4.5 ps, cooled it to 1400 K in 9 ps and then to 100 K, and relaxed it. r²SCAN at 500 eV (PAW, Γ point, dipole correction) then relaxed it for up to 12 steps, towards 0.12 eV/Å. Atoms tagged 0 stayed where the potentials put them, and those tagged 2 moved as one body. The undoped stacks' and crystalline oxides' values were calculated beforehand in the DFT code, with the same PAW files. A threshold shift is the vacuum step of a blank, which is the same stack with a layer of HfO₂, less this stack's. The blank's layer has as many cations as this one. What HSE06 adds to the blank is taken from a blank with eight. No cell was tested for whether bonds still join the silica to the hafnia.", "check_against_measurements": "At this dose the method failed its check. With La, Al and Y, mean shifts from the blank were 0.165 V off, where predicting no shift gives 0.166, though the three came out in the measured order. From the stack with no layer, which wasn't the check's zero, they were 0.05 V off. The measured values were interpolated or scaled from other doses, and the other elements and quantities are unchecked at this one. Measured with Sc alone, in other stacks: −0.05 V for a whole film of its oxide, with fixed charge taken out (Adachi et al., ECS Transactions 11(4), 157, 2007).", "limits": "There is no silicon channel, gate metal or fixed charge, and the layer was put at the interface by hand. The potentials have no explicit long-range electrostatics. PET-MAD's energies favour large dipoles more than r²SCAN's do, so it probably exaggerates differences between layers. The slab's free faces can set its gap. The melt's height is fixed by an assumed volume for each oxide, which the added thickness mostly repeats.", "note": "This is one small glass. Its step scatters from glass to glass by 0.6 to 1.2 V, depending on the layer, so only the mean of many is a prediction. A state's shares are as the DFT code divides it among the atoms, and another division would give other shares.", "zero_of_the_shifts": "The blank only adds HfO₂ to HfO₂, which should shift nothing, yet its vacuum step lies 0.21 ± 0.05 V from that of the stack with no layer, for an unknown cause. So the zero of these shifts is unsure by about that much, and those from the blank were mostly more negative than the measured ones. This layer's mean shift is negative from the blank and positive from the stack with no layer, so the calculation doesn't show which way it moves a threshold.", "threshold_shift_of_all_cells_V": {"mean": -0.007, "standard_error": 0.067, "cells": 128, "mean_from_the_stack_with_no_layer": 0.206}, "r2SCAN": {"vacuum_step_hafnia_less_silica_eV": -1.073, "slab_gap_eV": 4.132, "highest_filled_state_shares": {"O": 0.93, "Si": 0.0, "Hf": 0.05, "Sc": 0.01}, "lowest_empty_state_shares": {"O": 0.42, "Si": 0.0, "Hf": 0.34, "Sc": 0.24}, "threshold_shift_V": -0.178, "largest_force_left_eV_per_angstrom": 0.663, "dopants": {"Sc": {"effective_coordination_number": 4.25, "oxygen_bond_angstrom": 2.049, "share_of_its_oxygens_on_Si": 0.62, "share_of_its_oxygens_on_Hf": 0.76}}, "Si_O_Si_bridges": 38, "oxygens_on_one_Si": 21, "O_O_bonds": 0}, "structure_from_the_learned_potentials": {"cell_angstrom": [10.5, 10.5, 27.0], "elements": "O O Si O O O O O O Si Si Si Si O O Si O Si O O O Si Si O O Si O O Si O O O O Si O Si Si O O Si O O O O O O O O Si O O O Si O O O O Si Si Si Si O Si Si O O O O O Si O O Hf O O Hf O Hf Hf O O O Hf Hf O O Hf O Hf O Hf O O O Hf O Hf O O O O O Hf O O O O O O O O O O O O O O O O Hf O O Hf Hf O O O Hf O O Hf Hf O O O Hf O O Hf Hf O Hf Hf Hf Sc Sc O O O O O Sc Sc O", "tags": "1100100101001000111011101110101010011110011010010110010101100001001110102121212121212111222222121111122122221112111121111112112222112222122121221111111111", "positions_angstrom": [[2.385, 0.977, 11.559], [4.554, 8.185, 9.677], [0.344, 5.976, 5.957], [9.718, 9.804, 5.146], [10.427, 1.427, 12.957], [4.152, 6.838, 7.644], [7.251, 0.693, 5.03], [8.984, 3.527, 12.335], [0.529, 8.757, 7.264], [8.29, 9.506, 10.398], [0.458, 9.596, 8.636], [3.5, 6.407, 6.217], [4.626, 3.784, 13.068], [6.832, 5.11, 6.507], [0.654, 3.058, 7.688], [5.507, 4.121, 6.375], [7.07, 10.327, 9.518], [10.131, 7.285, 12.834], [7.458, 5.118, 8.85], [6.113, 8.684, 7.649], [2.239, 2.533, 9.591], [6.057, 4.22, 9.227], [7.627, 3.227, 13.257], [4.323, 5.068, 5.76], [0.306, 7.336, 11.312], [1.731, 7.956, 10.869], [4.49, 2.739, 14.293], [5.189, 3.599, 7.883], [0.785, 2.112, 8.988], [5.562, 2.706, 5.503], [5.095, 5.401, 9.935], [8.28, 10.356, 7.233], [8.436, 0.135, 11.542], [6.818, 10.139, 7.916], [4.544, 0.043, 5.113], [2.518, 2.553, 11.2], [0.81, 1.519, 14.514], [5.034, 0.238, 12.056], [9.575, 9.323, 9.446], [5.759, 1.071, 5.667], [3.595, 9.379, 7.264], [5.087, 7.115, 11.989], [6.385, 2.926, 10.147], [9.48, 6.137, 6.886], [2.39, 8.673, 12.195], [8.721, 3.647, 7.237], [3.735, 7.748, 5.255], [1.623, 8.936, 9.597], [0.486, 8.895, 5.63], [1.261, 3.379, 11.883], [10.411, 3.812, 17.081], [1.92, 6.02, 6.434], [4.563, 8.34, 8.068], [6.255, 4.026, 12.801], [1.916, 9.595, 5.185], [3.94, 3.127, 11.706], [0.292, 7.362, 5.06], [4.478, 6.775, 10.538], [4.835, 7.311, 15.434], [8.717, 0.44, 5.762], [3.476, 9.358, 5.636], [0.119, 4.393, 5.478], [10.071, 3.192, 6.472], [10.29, 2.649, 11.841], [9.642, 1.796, 5.76], [0.574, 0.648, 8.26], [2.803, 6.671, 10.797], [10.2, 2.213, 10.241], [1.674, 1.487, 16.607], [8.234, 5.179, 7.374], [7.659, 8.156, 10.942], [5.866, 0.78, 7.263], [6.684, 6.0, 20.444], [3.002, 3.557, 17.397], [4.936, 7.113, 20.153], [6.901, 2.109, 16.085], [6.683, 4.627, 21.916], [8.822, 10.434, 13.714], [1.437, 3.336, 21.544], [8.139, 8.382, 17.36], [3.186, 4.627, 21.914], [7.327, 1.631, 13.134], [8.436, 8.586, 21.54], [3.322, 10.372, 12.813], [1.438, 9.842, 19.957], [5.424, 8.229, 16.674], [4.64, 4.812, 17.728], [8.822, 5.665, 16.092], [3.184, 6.0, 20.441], [3.185, 9.877, 21.916], [10.186, 0.753, 20.44], [10.185, 4.63, 21.916], [3.186, 2.186, 21.97], [6.686, 7.436, 21.968], [1.457, 10.238, 17.724], [1.437, 4.591, 19.96], [0.082, 4.94, 15.272], [10.229, 6.03, 18.424], [4.844, 0.581, 16.167], [5.304, 3.113, 16.811], [3.776, 5.103, 13.376], [8.434, 4.591, 19.961], [8.436, 3.336, 21.543], [10.223, 0.738, 18.351], [10.186, 2.188, 21.968], [3.185, 7.436, 21.966], [4.936, 1.865, 20.153], [10.186, 7.439, 21.968], [7.861, 3.404, 14.845], [9.986, 8.821, 13.322], [0.303, 8.693, 17.383], [8.434, 9.841, 19.956], [0.72, 6.336, 13.662], [4.482, 5.886, 16.111], [7.281, 9.2, 13.632], [0.788, 3.152, 14.673], [8.435, 7.116, 20.152], [3.142, 6.036, 18.422], [6.735, 5.618, 18.056], [8.698, 4.599, 17.846], [10.326, 0.416, 15.141], [1.428, 5.994, 16.143], [3.6, 2.109, 15.983], [6.685, 0.75, 20.443], [2.895, 8.746, 17.616], [7.91, 0.383, 15.802], [10.185, 9.879, 21.909], [1.437, 8.586, 21.54], [4.935, 9.838, 19.959], [1.437, 1.868, 20.153], [8.482, 10.209, 17.651], [1.428, 7.068, 17.761], [4.936, 4.589, 19.958], [6.686, 2.186, 21.969], [6.686, 9.877, 21.915], [4.936, 8.584, 21.542], [3.263, 0.679, 18.381], [8.435, 1.867, 20.152], [3.185, 0.75, 20.444], [6.973, 7.527, 12.757], [1.435, 7.116, 20.151], [4.754, 9.833, 17.761], [10.184, 6.002, 20.444], [4.936, 3.335, 21.542], [6.539, 1.217, 11.232], [1.31, 2.936, 18.076], [7.926, 2.799, 17.549], [8.708, 6.528, 12.982], [6.248, 6.946, 14.665], [6.628, 0.309, 18.255], [3.716, 7.992, 14.498], [7.284, 6.972, 16.5], [2.813, 6.723, 13.244], [2.392, 0.991, 14.288]]}, "structure_after_r2SCAN": {"cell_angstrom": [10.5, 10.5, 27.0], "elements": "O O Si O O O O O O Si Si Si Si O O Si O Si O O O Si Si O O Si O O Si O O O O Si O Si Si O O Si O O O O O O O O Si O O O Si O O O O Si Si Si Si O Si Si O O O O O Si O O Hf O O Hf O Hf Hf O O O Hf Hf O O Hf O Hf O Hf O O O Hf O Hf O O O O O Hf O O O O O O O O O O O O O O O O Hf O O Hf Hf O O O Hf O O Hf Hf O O O Hf O O Hf Hf O Hf Hf Hf Sc Sc O O O O O Sc Sc O", "tags": "1100100101001000111011101110101010011110011010010110010101100001001110102121212121212111222222121111122122221112111121111112112222112222122121221111111111", "positions_angstrom": [[2.49, 0.926, 11.538], [4.573, 8.212, 9.67], [0.344, 5.976, 5.957], [9.718, 9.804, 5.146], [10.457, 1.573, 12.977], [4.152, 6.838, 7.644], [7.251, 0.693, 5.03], [9.127, 3.698, 12.079], [0.529, 8.757, 7.264], [8.31, 9.596, 10.386], [0.458, 9.596, 8.636], [3.5, 6.407, 6.217], [4.795, 3.924, 12.852], [6.832, 5.11, 6.507], [0.654, 3.058, 7.688], [5.507, 4.121, 6.375], [7.078, 10.379, 9.511], [10.252, 7.452, 12.7], [7.463, 5.154, 8.843], [6.113, 8.684, 7.649], [2.347, 2.453, 9.52], [6.069, 4.248, 9.207], [7.742, 3.512, 12.952], [4.323, 5.068, 5.76], [0.307, 7.502, 11.153], [1.796, 8.032, 10.805], [4.932, 2.997, 14.187], [5.189, 3.599, 7.883], [0.859, 2.095, 8.962], [5.562, 2.706, 5.503], [5.109, 5.424, 9.928], [8.28, 10.356, 7.233], [8.468, 0.209, 11.543], [6.818, 10.139, 7.916], [4.544, 0.043, 5.113], [2.646, 2.478, 11.134], [0.998, 1.871, 14.553], [5.119, 0.227, 12.138], [9.584, 9.361, 9.446], [5.759, 1.071, 5.667], [3.595, 9.379, 7.264], [5.12, 7.184, 11.968], [6.442, 2.954, 10.098], [9.48, 6.137, 6.886], [2.446, 8.737, 12.12], [8.721, 3.647, 7.237], [3.735, 7.748, 5.255], [1.692, 8.99, 9.522], [0.486, 8.895, 5.63], [1.428, 3.374, 11.785], [10.377, 4.201, 16.826], [1.92, 6.02, 6.434], [4.563, 8.34, 8.068], [6.378, 4.338, 12.483], [1.916, 9.595, 5.185], [4.093, 3.055, 11.622], [0.292, 7.362, 5.06], [4.505, 6.804, 10.526], [4.817, 7.743, 15.263], [8.717, 0.44, 5.762], [3.476, 9.358, 5.636], [0.119, 4.393, 5.478], [10.071, 3.192, 6.472], [10.422, 2.73, 11.777], [9.642, 1.796, 5.76], [0.574, 0.648, 8.26], [2.83, 6.712, 10.765], [10.301, 2.21, 10.218], [1.68, 2.151, 16.238], [8.234, 5.179, 7.374], [7.672, 8.236, 10.898], [5.866, 0.78, 7.263], [6.673, 6.47, 20.111], [3.066, 4.006, 17.201], [4.924, 7.584, 19.82], [6.876, 2.525, 15.613], [6.672, 5.098, 21.583], [8.995, 10.56, 13.671], [1.425, 3.807, 21.211], [8.126, 8.898, 17.072], [3.175, 5.098, 21.582], [7.359, 1.92, 12.998], [8.424, 9.057, 21.207], [3.422, 10.386, 12.904], [1.426, 10.312, 19.624], [5.422, 8.612, 16.502], [4.632, 5.295, 17.417], [8.772, 6.058, 15.84], [3.173, 6.47, 20.108], [3.173, 10.348, 21.583], [10.174, 1.224, 20.107], [10.174, 5.1, 21.584], [3.174, 2.657, 21.637], [6.674, 7.907, 21.636], [1.33, 10.681, 17.107], [1.425, 5.062, 19.627], [-0.019, 5.261, 14.986], [10.201, 6.448, 18.113], [4.997, 0.985, 15.901], [5.379, 3.591, 16.581], [3.808, 5.144, 13.147], [8.422, 5.062, 19.628], [8.424, 3.806, 21.21], [10.259, 1.24, 18.021], [10.174, 2.659, 21.635], [3.173, 7.906, 21.633], [4.924, 2.335, 19.82], [10.174, 7.91, 21.635], [7.989, 3.838, 14.516], [10.164, 8.96, 13.277], [0.183, 9.12, 17.227], [8.422, 10.312, 19.623], [0.884, 6.483, 13.407], [4.214, 6.344, 15.772], [7.51, 9.26, 13.604], [0.695, 3.483, 14.398], [8.423, 7.586, 19.819], [3.12, 6.536, 18.102], [6.701, 6.089, 17.762], [8.638, 4.957, 17.54], [10.794, 0.492, 15.197], [1.295, 6.39, 15.874], [3.73, 2.52, 15.83], [6.673, 1.221, 20.11], [2.822, 9.25, 17.122], [8.125, 0.857, 15.496], [10.173, 10.35, 21.576], [1.425, 9.057, 21.207], [4.923, 10.308, 19.626], [1.425, 2.338, 19.82], [8.482, 10.697, 17.432], [1.363, 7.507, 17.453], [4.925, 5.06, 19.625], [6.675, 2.657, 21.636], [6.674, 10.348, 21.582], [4.924, 9.054, 21.209], [3.21, 1.159, 17.954], [8.424, 2.338, 19.819], [3.173, 1.221, 20.111], [7.054, 7.613, 12.697], [1.423, 7.587, 19.818], [4.721, 10.28, 17.48], [10.173, 6.472, 20.111], [4.925, 3.806, 21.209], [6.532, 1.282, 11.221], [1.331, 3.462, 17.854], [7.884, 3.19, 17.133], [8.844, 6.666, 12.946], [6.199, 7.206, 14.548], [6.616, 0.75, 17.967], [3.815, 8.5, 14.243], [7.343, 7.43, 16.27], [2.968, 6.855, 13.177], [2.601, 1.408, 14.16]]}, "run_times": ["melt and quench of 2 cells with the learned potential PET-MAD, 64 runs (154 atoms): 1,883 to 4,346 s each on 4 vCPUs (AMD EPYC, Intel Xeon).", "r²SCAN relaxation, 128 runs (154 atoms): 101 to 874 s each on 16 vCPUs (AMD EPYC, Intel Xeon).", "HSE06 single point, 4 runs (154 atoms): 328 to 434 s each on 16 vCPUs (AMD EPYC)."]}